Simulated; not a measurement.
{"formula": "RbCaZnI5", "space_group": "C2/c", "property": "orbital make-up of the electronic states", "method": {"name": "r²SCAN+rVV10, with Löwdin's projections of the states", "program": "our DFT code", "known_error": "In our tests on 61 crystals, our DFT code and VASP agreed within 0.05 eV on a centre and 1 point on a share nine times in ten, but another choice of orbitals often changes a share by 10 to 60% of itself, and typically moves a centre by 0.1 eV, or by 0.3 for an early metal's d and 0.7 for a metal's p."}, "notes": ["Our DFT code projects the states on free atoms' orbitals, made orthogonal by Löwdin's method, and our own script averages over energy, so counts and shares are approximate.", "A shell's centre is the mean energy of the middle 80% of its filled states, over all its element's atoms, and its marks are the means around their 10% and 90% points. Its count includes its share of the bonds, so a formally empty shell has one too.", "In our tests against measurement (in arXiv:1505.05245 and arXiv:2007.11150), r²SCAN put the d states of Zn and Cd 1.6 to 3.2 eV too high.", "Energies are from the valence-band top, and states are counted down to −17 eV. A shell may have gaps between its marks, so its centre is a mean and needn't be a level. Weight in a distant band can pull a mark far out, and the centre too.", "The shares of the highest filled and the lowest empty state are means over any states that are degenerate with them. Those within 0.3 eV can differ, since a flatter band nearby can outweigh that state.", "The empty d shell of Ca is projected on for the shares, and not for the counts.", "The d shell of Ca is wide enough to take in part of the neighbours' states, so its weight in the filled states can be too high.", "These states are calculated without spin–orbit coupling, which would split I 5p and Rb 4p.", "The remaining notes are on the crystal's structure and ground state.", "The gap of a halide in r²SCAN+rVV10 is typically 25 to 35% too narrow, by our tests.", "With spin–orbit coupling a gap in r²SCAN+rVV10 is usually too narrow, so it needn't be nearer the real one than the gap without."], "caution": "Some of these results are doubtful; see the notes after them.", "structure": {"cell": {"a": 10.136, "b": 13.344, "c": 10.894, "beta": 113.45}, "sites": [["Rb", "4e", 0, 0.3574, 0.25], ["Ca", "4a", 0, 0, 0], ["Zn", "4e", 0, 0.6842, 0.25], ["I", "4e", 0, 0.0914, 0.25], ["I", "8f", 0.1259, 0.2112, 0.6252], ["I", "8f", 0.1816, 0.4249, 0.9468]], "relaxed_in": "r²SCAN+rVV10", "starting_structure": "a calculated one from the Alexandria database"}, "values": {"filled_shells": {"Rb 4p": {"electrons_per_atom": 6.0, "centre_eV": -9.79, "lower_mark_eV": -9.8, "upper_mark_eV": -9.7}, "Zn 3d": {"electrons_per_atom": 10.0, "centre_eV": -6.0, "lower_mark_eV": -6.1, "upper_mark_eV": -5.9}, "I 5p": {"electrons_per_atom": 5.7, "centre_eV": -1.17, "lower_mark_eV": -2.6, "upper_mark_eV": -0.3}}, "shares_within_0.3_eV_of_the_valence_band_top_percent": {"I 5p": 97, "Ca 3d": 1, "Zn 3d": 1, "the rest": 1}, "shares_within_0.3_eV_of_the_conduction_band_bottom_percent": {"Ca 3d": 24, "I 5p": 19, "the rest": 57}, "shares_of_the_highest_filled_state_percent": {"I 5p": 98, "Zn 3d": 1, "the rest": 1}, "shares_of_the_lowest_empty_state_percent": {"Ca 3d": 23, "I 5p": 15, "the rest": 62}}, "ground_state": {"method": "r²SCAN+rVV10", "program": "our DFT code", "energy_above_hull_meV_per_atom": 40, "magnetic_order": "none"}, "notes_on_the_results": {"notes": ["The highest energy at which Rb 4p holds most of the states is −9.74 eV, and the next band begins 3.65 eV above that.", "The rest of the states lies in shells that aren't named, such as most elements' outer s, or in no orbital, as between the atoms. At the conduction-band bottom it is so large that the named shells are a poor description. Most metals' empty p shells aren't projected on, so their neighbours' counts and shares take in part of that weight."]}, "run_times": {"this_property": ["Our DFT code, r²SCAN+rVV10 single point with density of states, 2 runs (16 atoms, 48 k-points, 384-point k-mesh for the density of states): 1.8 to 1.9 min each on 16 vCPUs (Intel Xeon).", "Of these, the runs added for the analysis of the shells (methods run: r²SCAN+rVV10) used 31 vCPU-minutes.", "Of these, the runs added for the analysis of the band edges (methods run: r²SCAN+rVV10) used 28 vCPU-minutes.", "A calculation may also rest on runs that weren't added for it."]}}